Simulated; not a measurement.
{"formula": "Tl5ScS4", "space_group": "C2/m", "property": "band gap", "method": {"name": "HSE06, without phonons or spin–orbit coupling, but for the values that name the coupling", "program": "dft", "known_error": "In our tests on 27 semiconductors to which it gave under 1 eV, HSE06 missed the measured gap by 0.2 eV on average."}, "notes": ["HSE06's band edges were sought on its k-mesh, at points where the ground state's bands lie at or near their edges, and where its own levels pointed to a narrower gap. So a place that symmetry doesn't fix is usually taken from those bands, and is only rough.", "The change that spin–orbit coupling makes to the gap is from HSE06 made self-consistent with it.", "In our tests on 16 gaps under 4 eV, HSE06 with the coupling was 0.2 eV narrower than measured on average, and it can be 1 eV narrower in an ionic crystal.", "Coordinates of k are in the reciprocal axes of the conventional cell."], "structure": {"cell": {"a": 17.681, "b": 3.895, "c": 8.263, "beta": 108.1}, "sites": [["Tl", "2a", 0, 0, 0], ["Tl", "4i", 0.3125, 0, 0.1882], ["Tl", "4i", 0.3435, 0, 0.7064], ["Sc", "2c", 0, 0, 0.5], ["S", "4i", 0.1532, 0, 0.5378], ["S", "4i", 0.4791, 0, 0.2783]], "relaxed_in": "r²SCAN+rVV10", "starting_structure": "a calculated one from the Alexandria database"}, "values": {"band_gap_eV": 0.79, "gap_type": "indirect", "valence_top_at": "zone-boundary point k = (1, 0, −0.5)", "conduction_bottom_at": "near k = (0.1, 0.45, −0.03)", "least_direct_gap_eV": 2.01, "least_direct_gap_at": "near k = (0.13, 0, −0.16)", "band_gap_with_spin_orbit_eV": 0.71, "least_direct_gap_with_spin_orbit_eV": 1.75}, "ground_state": {"method": "r²SCAN+rVV10", "program": "dft", "energy_above_hull_meV_per_atom": 30, "band_gap_eV": 0.53, "band_gap_with_spin_orbit_eV": 0.45, "magnetic_order": "none"}, "run_times": {"this_property": ["HSE06 single point with band energies, 2 runs (10 atoms): 11 s (15 k-points, bands at 3 k-points) and 23 s (80 k-points, bands at 6 k-points) on 16 vCPUs.", "HSE06+SOC single point with band energies (10 atoms, 15 k-points, bands at 3 k-points): 69 s on 16 vCPUs (Intel Xeon).", "Together these used 27 vCPU-minutes."]}}